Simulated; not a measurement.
{"formula": "Y2IrPtSi4", "space_group": "Amm2", "property": "core-level binding energy in X-ray photoemission", "of": {"line": "Ir 4f7/2"}, "method": {"name": "HSE06 without the valence electrons' spin–orbit coupling, with a core electron lifted to the Fermi level on one atom in a supercell of 48 atoms, and the valence electrons relaxed (ΔSCF)", "program": "dft", "known_error": "In our tests without moments, this calculation in HSE06 put 15 measured lines of elements past Ti too low by 0.4 to 2.8 eV, so only differences between one element's crystals should be set against measurements."}, "notes": ["The energies are the calculation's own, with no measured line to set their scale. In the supercell, the DFT code's search for a lower state of the electrons was off. Satellites, vibrations and surfaces are left out."], "structure": {"cell": {"a": 4.166, "b": 4.131, "c": 16.723}, "sites": [["Y", "2a", 0, 0, 0], ["Y", "2b", 0.5, 0, 0.2094], ["Ir", "2a", 0, 0, 0.7833], ["Pt", "2b", 0.5, 0, 0.4311], ["Si", "2a", 0, 0, 0.355], ["Si", "2a", 0, 0, 0.6435], ["Si", "2b", 0.5, 0, 0.5719], ["Si", "2b", 0.5, 0, 0.8534]], "relaxed_in": "r²SCAN", "starting_structure": "a calculated one from the Open Quantum Materials Database"}, "values": {"binding_energy_from_the_fermi_level_eV": 59.72, "counted_from": "the Fermi level"}, "ground_state": {"method": "r²SCAN", "program": "dft", "energy_above_hull_meV_per_atom": 22, "magnetic_order": "none"}, "notes_on_the_results": {"notes": ["The same calculation in plain r²SCAN gives 60.73 eV. Part of that difference is the core's own, and alike in all of the element's crystals."]}, "run_times": {"this_property": ["HSE06 single point (8 atoms, 216 k-points): 49 s on 16 vCPUs (Intel Xeon).", "HSE06 ΔSCF core-level binding energy from a ground state and a spin-polarised core-hole run (48 atoms, 36 k-points): 28 min on 32 vCPUs (Intel Xeon).", "r²SCAN single point (8 atoms, 216 k-points): 18 s on 4 vCPUs (Intel Xeon).", "r²SCAN ΔSCF core-level binding energy from a ground state and a spin-polarised core-hole run (48 atoms, 36 k-points): 3.1 min on 16 vCPUs (Intel Xeon).", "Together these used 16 vCPU-hours."]}}